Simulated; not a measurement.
{"formula": "SrBiSe2F", "space_group": "P4/nmm", "property": "surface energy and band edges", "of": {"face": "(0 0 1)", "termination": "Se, with Bi at 0.43 Å beneath it as cut"}, "method": {"name": "r²SCAN+rVV10 on a slab, with HSE06 for the band edges that are marked so", "program": "dft", "known_error": "In our tests on ten faces, ionisation energies were on average 0.4 eV off in HSE06 and 0.8 in r²SCAN, and up to 1.1 and 1.7 too low (MgO), and seven faces' affinities 0.3 and 0.4 eV off on average, and up to 0.9 and 1.2; the surface energy is untested."}, "notes": ["The band edges are the crystal's own, and leave out the face's states in the gap.", "Layers, chains or molecules can stay where the learned potential left them, with forces under the limit, so the outer atoms' moves are unsure.", "The cut breaks only long contacts, 11.7 Bi–Se (3.44 Å) per nm², for the two new faces together.", "The slab is bare and stoichiometric. A learned potential (PET-OMat) chose its cut and starting positions, from which r²SCAN+rVV10 relaxed it, with its middle held. A reconstruction may have been missed.", "The remaining notes are on the crystal's structure and ground state.", "The ground state's two gaps alone don't show whether spin–orbit coupling has inverted the bands.", "Without spin–orbit coupling, the gap in r²SCAN+rVV10 of a compound of Pb, Bi or Po can be far wider than the real one, as it is in PbTe and Bi₂Te₃.", "With spin–orbit coupling a gap in r²SCAN+rVV10 is usually too narrow, unless the bands are inverted, so it needn't be nearer the real one than the gap without."], "caution": "Some of these results are doubtful; see the notes after them.", "structure": {"origin_choice": 2, "cell": {"a": 4.143, "c": 14.498}, "sites": [["Sr", "2c", 0.25, 0.25, 0.0959], ["Bi", "2c", 0.25, 0.25, 0.6334], ["Se", "2c", 0.25, 0.25, 0.396], ["Se", "2c", 0.25, 0.25, 0.8141], ["F", "2a", 0.75, 0.25, 0]], "relaxed_in": "r²SCAN+rVV10", "starting_structure": "a calculated one, made by putting other elements into a structure from the Materials Project or the Crystallography Open Database and relaxing it with the learned potential PET-OMat", "slab": {"atoms": 20, "thickness_A": 29.0, "surface_cell": {"a": 4.14, "b": 4.14, "gamma": 90.0}}}, "values": {"surface_energy_J_per_m2": 0.28, "ionisation_energy_eV": 5.62, "electron_affinity_eV": 4.78, "ionisation_energy_hse06_eV": 5.72, "electron_affinity_hse06_eV": 4.72, "gap_at_face_eV": 0.61, "filled_surface_states_above_valence_top_eV": 0.24, "tensile_surface_stress_averaged_over_directions_N_per_m": 0.4, "outer_atoms_move_out_from_slab_middle_A": {"Se": -0.01}}, "ground_state": {"method": "r²SCAN+rVV10", "program": "dft", "energy_above_hull_meV_per_atom": 7, "magnetic_order": "none"}, "notes_on_the_results": {"notes": ["The values leave out spin–orbit coupling, which takes the crystal's gap from 0.84 to 0.36 eV, and can move both band edges. If it inverts the bands, the real face may have states that cross the gap."]}, "run_times": {"this_property": ["The learned potential PET-OMat, first guess at the structure, which DFT may not use (10 atoms): 8 s on 4 vCPUs (AMD EPYC).", "The learned potential PET-OMat, screening and relaxations of candidate slabs, 3 runs (at most 128 atoms): from 70 s (1 face) to 7.9 min (14 faces) on 16 vCPUs (AMD EPYC), summing to 10 min.", "r²SCAN+rVV10 relaxation in a fixed cell (10 atoms, 36 k-points, cell with vacuum, 5 steps): 26 s on 4 vCPUs (Intel Xeon Platinum 8488C).", "r²SCAN+rVV10 relaxation in a fixed cell, 8 runs (cell with vacuum): from 13 s (20 atoms, 36 k-points, 2 steps) to 2.6 min (60 atoms, 8 k-points, 6 steps) on 16 vCPUs (AMD EPYC), summing to 12 min.", "r²SCAN+rVV10 single point, 6 runs: from 8 s (10 atoms, 16 k-points, cell with vacuum) to 24 s (10 atoms, 130 k-points) on 4 vCPUs, summing to 2.0 min.", "r²SCAN+rVV10 single point, 10 runs (cell with vacuum): from 20 s (40 atoms, 6 k-points) to 63 s (60 atoms, 10 k-points) on 16 vCPUs (AMD EPYC), summing to 6.6 min.", "r²SCAN+rVV10 single point with band energies, 4 runs (cell with vacuum): from 20 s (20 atoms, 49 k-points, bands at 23 k-points) to 2.6 min (60 atoms, 10 k-points, bands at 22 k-points) on 16 vCPUs (AMD EPYC), summing to 6.4 min.", "r²SCAN+rVV10 single point with band energies (10 atoms, 98 k-points, bands at 1 k-point): 11 s on 4 vCPUs (AMD EPYC).", "HSE06 single point with band energies (10 atoms, 98 k-points, bands at 2 k-points): 44 s on 16 vCPUs (AMD EPYC).", "HSE06 single point, 4 runs (cell with vacuum): from 16 s (10 atoms, 16 k-points) to 3.4 min (40 atoms, 6 k-points) on 16 vCPUs (AMD EPYC), summing to 9.4 min.", "Together these used 12 vCPU-hours.", "These runs were for 5 cuts of its faces together."]}}